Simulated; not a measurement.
{"material": "Lu on AlN(10-10)", "family": "contacts to nitride semiconductors", "design": {"semiconductor": "AlN", "face": "(10-10)", "contact": "Lu"}, "name": "Lu on AlN(10-10)", "semiconductor": "AlN", "semiconductor_face": "(10-10)", "contact": "Lu", "contact_structure": "hcp", "contact_space_group": "P6_3/mmc", "spin": "none, so any magnetic order is left out", "terminating_element": null, "segregated_element": null, "method": "Periodic cells of alternating semiconductor and contact, each with two interfaces and its own orientation of the contact, which takes the strain. The learned potential PET-MAD chose each cell's endings and arrangement. Our DFT code then relaxed all but the semiconductor's middle in r²SCAN (PAW, 480 eV). That build's own runs of the bulk crystals set its energies and levels against tables of the crystals' lattices, energies of formation and HSE06 band edges. Those tables and the comparison with measurements were made beforehand, with older builds of our DFT code. A barrier joins r²SCAN's Fermi level to the bulk's HSE06 band edges through the electrostatic potential in that middle, with spin–orbit coupling in the valence edge. It and the interface energy are means of the cell's two interfaces. The interface energy is against the bulk semiconductor and the strained contact, whose strain energy is the learned potential's, at the chemical potentials given, which are in the middle of any range that is left free, and against the pure element for any added atoms. That with no reservoir has each cell at the potentials that favour it least, of those that the two crystals allow. A relaxation has settled once its forces are under 0.12 eV/Å and the next step promises under 0.03 eV, or once they are under 0.35 eV/Å and two steps have gained under 0.03 eV.", "check_against_measurements": {"summary": "This method failed its comparison with measurements on such contacts. Against published electron barriers of 13 contacts on GaN and AlN, it was 1.16 eV off (root mean square), though studies of n-type and p-type layers differ by more than that among themselves. Within one study, the difference between two contacts was 1.00 eV off, which is worse than the 0.42 eV of predicting none. AlGaN₂, BN, most compounds and interface energies are unchecked. That comparison came before the search was made to favour stoichiometric faces, and a rerun of most of its cases was still worse than predicting none. The calculated gaps of GaN and AlN are 3.15 and 5.61 eV, against a measured 3.43 (Liu et al., MRS Proceedings) and 6.02 (Physical Review B 82, 075208, 2010). So these values are this method's, and aren't known to be a real contact's.", "properties": {}}, "notes": ["with one cell, the barrier is that of the arrangement found, and another search could give a different one", "the 4f electrons of Lu are held in the core, as for a trivalent atom", "every interface is clean and at 0 K; the search lets the outer 3 to 4 Å of each crystal mix, which for a reactive metal can take up most or all of the contact, as that may be only 11 Å thick", "the search is short and can miss the lowest arrangement, and the barriers have no image lowering or band bending", "the k-mesh is shifted to leave out the zone's centre, so states at a band's very edge aren't sampled; a negative barrier means that the Fermi level lies in the band, and its size is rough", "VASP supplied the band edges' small steps from the k-mesh to the true extrema, and the spin–orbit shift", "in choosing the cells, any more or less N than a stoichiometric face has was priced at whichever end of the semiconductor's range of chemical potentials favours it least"], "electron_barrier_eV": 2.55, "hole_barrier_eV": 3.06, "hse06_band_gap_eV": 5.61, "interface_energy_J_per_m2": 0.35, "interface_energy_with_no_reservoir_J_per_m2": 1.2, "values_are": "means over the cells", "cells_without_a_result": 0, "barrier_standard_error_eV": 0.27, "barrier_standard_error_is": "from the 0.27 eV by which such a contact's cells usually scatter", "chemical_potentials_against_the_elements_eV": {"Al": -1.63, "N": -1.63, "Lu": 0.0}, "cells": [{"contact_face": "(0001)", "contact_strains_percent": [1.9, -5.8], "area_angstrom2": 30.9, "formula": "Al34Lu18N36", "electron_barrier_eV": 2.55, "hole_barrier_eV": 3.06, "interface_energy_J_per_m2": 0.35, "k_mesh": [6, 6, 1], "largest_force_eV_per_angstrom": 0.088, "relaxation_settled": true, "thickest_mixed_layer_angstrom": 0.0, "contact_atoms": 18, "contact_atoms_over_3.6_angstrom_from_the_semiconductors": 12, "structure_from_the_learned_potential": {"lattice_angstrom": [[3.106, 4.974, 0.0], [-3.106, 4.974, 0.0], [-0.282, -0.8, 40.123]], "species": ["Lu", "Lu", "Lu", "Lu", "Lu", "Lu", "N", "N", "Al", "Al", "Al", "N", "N", "N", "N", "Al", "Al", "N", "N", "Al", "Al", "Al", "N", "Al", "N", "Al", "N", "Al", "N", "Al", "N", "Al", "N", "Al", "N", "Al", "N", "Al", "N", "Al", "N", "Al", "N", "Al", "N", "Al", "N", "Al", "N", "Al", "N", "Al", "N", "Al", "N", "Al", "N", "Al", "N", "Al", "N", "Al", "Al", "N", "N", "Al", "Al", "N", "N", "N", "N", "Al", "Al", "Al", "N", "N", "Lu", "Lu", "Lu", "Lu", "Lu", "Lu", "Lu", "Lu", "Lu", "Lu", "Lu", "Lu"], "cartesian_positions_angstrom": [[-1.424, 3.387, -16.141], [-1.467, 6.666, -16.023], [1.475, 5.083, -15.644], [0.076, 8.308, -13.433], [0.044, 1.953, -13.314], [0.014, 5.139, -11.766], [-0.004, 2.975, -11.379], [-0.002, 7.981, -11.242], [-0.002, 9.866, -11.008], [1.51, 2.487, -10.328], [-1.509, 2.486, -10.327], [-1.572, 5.582, -10.298], [1.572, 5.58, -10.289], [-1.544, 3.088, -8.551], [1.542, 3.086, -8.55], [-1.535, 4.988, -8.502], [1.534, 4.986, -8.498], [-0.001, 0.591, -7.623], [-0.002, 5.585, -7.614], [-0.0, 7.481, -7.631], [-0.001, 2.489, -7.619], [-0.0, 4.989, -5.816], [-0.0, 3.089, -5.84], [0.0, 0.012, -5.82], [-0.0, 8.062, -5.843], [-1.553, 2.501, -4.931], [1.553, 5.576, -4.931], [1.553, 2.501, -4.931], [-1.553, 5.576, -4.931], [1.553, 4.988, -3.138], [1.553, 3.089, -3.138], [-1.553, 4.988, -3.138], [-1.553, 3.089, -3.138], [0.0, 2.501, -2.242], [0.0, 0.602, -2.242], [0.0, 7.475, -2.242], [0.0, 5.576, -2.242], [0.0, 0.014, -0.448], [0.0, 8.062, -0.448], [0.0, 4.988, -0.448], [0.0, 3.089, -0.448], [1.553, 2.501, 0.448], [-1.553, 5.576, 0.448], [-1.553, 2.501, 0.448], [1.553, 5.576, 0.448], [-1.553, 4.988, 2.242], [-1.553, 3.089, 2.242], [1.553, 4.988, 2.242], [1.553, 3.089, 2.242], [0.0, 7.475, 3.138], [0.0, 5.576, 3.138], [0.0, 2.501, 3.138], [0.0, 0.602, 3.138], [0.0, 4.988, 4.931], [0.0, 3.089, 4.931], [0.0, 0.014, 4.931], [0.0, 8.062, 4.931], [-1.553, 2.503, 5.817], [1.552, 5.577, 5.84], [1.554, 2.5, 5.819], [-1.553, 5.576, 5.844], [1.553, 4.978, 7.617], [-1.551, 4.994, 7.629], [-1.553, 3.097, 7.617], [1.556, 3.079, 7.622], [-0.014, 2.5, 8.496], [0.017, 7.477, 8.507], [-0.009, 0.601, 8.546], [0.01, 5.577, 8.55], [0.029, 3.095, 10.284], [-0.02, 8.072, 10.307], [3.066, 4.977, 10.322], [0.051, 4.974, 10.324], [-1.556, 7.382, 11.026], [-1.552, 5.491, 11.242], [1.549, 5.472, 11.372], [-1.523, 2.663, 11.754], [1.721, 4.479, 13.314], [-1.348, 5.792, 13.425], [0.026, 2.618, 15.561], [0.208, 9.183, 16.018], [0.247, 5.9, 16.117], [-1.819, 5.925, 18.67], [1.317, 4.207, 18.674], [1.366, 7.565, 18.695], [2.468, 5.864, 21.433], [-0.591, 4.263, 21.432], [-0.679, 7.589, 21.453]]}, "structure_relaxed_in_r2scan": {"lattice_angstrom": [[3.106, 4.974, 0.0], [-3.106, 4.974, 0.0], [-0.445, -0.893, 40.202]], "species": ["Lu", "Lu", "Lu", "Lu", "Lu", "Lu", "N", "N", "Al", "Al", "Al", "N", "N", "N", "N", "Al", "Al", "N", "N", "Al", "Al", "Al", "N", "Al", "N", "Al", "N", "Al", "N", "Al", "N", "Al", "N", "Al", "N", "Al", "N", "Al", "N", "Al", "N", "Al", "N", "Al", "N", "Al", "N", "Al", "N", "Al", "N", "Al", "N", "Al", "N", "Al", "N", "Al", "N", "Al", "N", "Al", "Al", "N", "N", "Al", "Al", "N", "N", "N", "N", "Al", "Al", "Al", "N", "N", "Lu", "Lu", "Lu", "Lu", "Lu", "Lu", "Lu", "Lu", "Lu", "Lu", "Lu", "Lu"], "cartesian_positions_angstrom": [[-1.219, 3.514, -16.153], [-1.264, 6.808, -16.098], [1.637, 5.192, -15.531], [0.262, 8.241, -13.418], [0.252, 2.083, -13.312], [0.008, 5.158, -11.694], [-0.016, 2.998, -11.356], [-0.01, 7.974, -11.256], [-0.045, 9.925, -11.123], [1.505, 2.502, -10.331], [-1.523, 2.493, -10.335], [-1.611, 5.588, -10.301], [1.559, 5.58, -10.257], [-1.555, 3.092, -8.539], [1.535, 3.086, -8.533], [-1.557, 4.99, -8.524], [1.531, 4.984, -8.502], [-0.009, 0.593, -7.611], [-0.015, 5.58, -7.614], [-0.008, 7.476, -7.638], [-0.011, 2.491, -7.626], [-0.003, 4.989, -5.827], [-0.001, 3.089, -5.831], [0.0, 0.011, -5.826], [-0.0, 8.06, -5.834], [-1.553, 2.501, -4.931], [1.553, 5.576, -4.931], [1.553, 2.501, -4.931], [-1.553, 5.576, -4.931], [1.553, 4.988, -3.138], [1.553, 3.089, -3.138], [-1.553, 4.988, -3.138], [-1.553, 3.089, -3.138], [0.0, 2.501, -2.242], [0.0, 0.602, -2.242], [0.0, 7.475, -2.242], [0.0, 5.576, -2.242], [0.0, 0.014, -0.448], [0.0, 8.062, -0.448], [0.0, 4.988, -0.448], [0.0, 3.089, -0.448], [1.553, 2.501, 0.448], [-1.553, 5.576, 0.448], [-1.553, 2.501, 0.448], [1.553, 5.576, 0.448], [-1.553, 4.988, 2.242], [-1.553, 3.089, 2.242], [1.553, 4.988, 2.242], [1.553, 3.089, 2.242], [0.0, 7.475, 3.138], [0.0, 5.576, 3.138], [0.0, 2.501, 3.138], [0.0, 0.602, 3.138], [0.0, 4.988, 4.931], [0.0, 3.089, 4.931], [0.0, 0.014, 4.931], [0.0, 8.062, 4.931], [-1.556, 2.502, 5.828], [1.552, 5.576, 5.831], [1.553, 2.498, 5.827], [-1.553, 5.573, 5.834], [1.543, 4.977, 7.625], [-1.559, 4.99, 7.637], [-1.568, 3.093, 7.615], [1.545, 3.079, 7.612], [-0.022, 2.495, 8.502], [-0.003, 7.477, 8.529], [-0.016, 0.597, 8.532], [-0.001, 5.578, 8.538], [0.002, 3.091, 10.257], [-0.058, 8.074, 10.308], [3.06, 4.987, 10.329], [0.032, 4.978, 10.333], [-1.604, 7.433, 11.119], [-1.56, 5.487, 11.248], [1.539, 5.485, 11.354], [-1.541, 2.67, 11.707], [1.83, 4.556, 13.3], [-1.262, 5.757, 13.404], [0.157, 2.677, 15.546], [0.361, 9.26, 16.052], [0.403, 5.982, 16.1], [-1.687, 5.95, 18.718], [1.407, 4.247, 18.675], [1.433, 7.597, 18.77], [2.514, 5.896, 21.474], [-0.521, 4.29, 21.506], [-0.632, 7.635, 21.496]]}}], "notes_on_the_results": {"notes": ["the search could add or remove atoms at the chemical potentials given, as if from a reservoir, and the interface energy includes what that gained; had the two crystals been their only source, with pure elements left over, the same cells would give 1.20 J/m², or less if those elements reacted in turn", "the bulk lattices, and any relaxation that isn't's, with its printed forces, are from older builds, which hold a lanthanide's 4f shell in the core by other PAW files: pslibrary's, with an added f projector"]}, "run_times": ["structure search with the learned potential PET-MAD (88 atoms): 402 s on 16 vCPUs (AMD EPYC).", "r²SCAN relaxation in our DFT code (88 atoms): 532 s on 16 vCPUs (AMD EPYC).", "r²SCAN single point of a contact's cell in our DFT code (88 atoms): 56 s on 16 vCPUs (AMD EPYC).", "r²SCAN single point of the bulk semiconductor in our DFT code (4 atoms): 5 s on 16 vCPUs (Intel Xeon).", "r²SCAN single points of the bulk references in our DFT code, 2 runs (2 to 4 atoms): 5 to 9 s each on 8 vCPUs (AMD EPYC, Intel Xeon).", "r²SCAN single points of the bulk references in our DFT code, 2 runs (1 to 2 atoms): 4 to 7 s each on 16 vCPUs (AMD EPYC)."]}